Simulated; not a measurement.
{"formula": "Ta3SiN", "space_group": "Cmcm", "property": "surface energy and work function", "of": {"face": "(1 3 0)", "termination": "Si, with Ta at 0.16 Å beneath it as cut"}, "method": {"name": "r²SCAN on a slab", "program": "dft", "known_error": "In our r²SCAN tests, work functions were 0.2 eV too low on average and up to 0.7 (37 faces of 16 crystals), and five elements' mean surface energies within 21% of measurement; compounds' are untested."}, "notes": ["The surface stress is rough: in our test on one face of a metal, it went from 0.8 to 1.9 N/m with the mesh and the thickness.", "The cut breaks 31.0 Ta–Ta (2.95 to 3.31 Å), 13.8 Ta–Si (2.56 to 3.22 Å) and 6.9 Ta–N (2.23 Å) bonds per nm², for the two new faces together.", "The slab is bare and stoichiometric. A learned potential (PET-OMat) chose its cut and starting positions, from which r²SCAN relaxed it. A reconstruction may have been missed, and no other thickness was tried.", "The values leave out spin–orbit coupling."], "values": {"surface_energy_J_per_m2": 1.57, "work_function_eV": 3.99, "tensile_surface_stress_averaged_over_directions_N_per_m": 3.5, "outer_atoms_move_out_from_slab_middle_A": {"Si": 0.09}}, "structure": {"cell": {"a": 3.314, "b": 10.337, "c": 8.103}, "sites": [["Ta", "4c", 0, 0.0583, 0.25], ["Ta", "8f", 0, 0.3612, 0.051], ["Si", "4c", 0, 0.7467, 0.25], ["N", "4a", 0, 0, 0]], "relaxed_in": "r²SCAN", "starting_structure": "a calculated one from the Alexandria database", "slab": {"atoms": 50, "thickness_A": 11.9, "surface_cell": {"a": 7.17, "b": 8.1, "gamma": 90.0}}}, "ground_state": {"method": "r²SCAN", "program": "dft", "energy_above_hull_meV_per_atom": 84, "magnetic_order": "none"}, "run_times": {"this_property": ["The learned potential PET-OMat, first guess at the structure, which DFT may not use (10 atoms): 10 s on 4 vCPUs (AMD EPYC).", "The learned potential PET-OMat, screening and relaxations of candidate slabs, 3 runs (at most 112 atoms): from 33 s (1 face) to 3.6 min (14 faces) on 16 vCPUs, summing to 4.8 min.", "r²SCAN relaxation in a fixed cell (50 atoms, 30 k-points, cell with vacuum, 6 steps): 5 s on one H100 GPU.", "r²SCAN relaxation in a fixed cell, 2 runs (cell with vacuum): 46 s (20 atoms, 121 k-points, 7 steps) and 50 s (70 atoms, 20 k-points, 6 steps) on 16 vCPUs (AMD EPYC).", "r²SCAN single point, 2 runs: 35 s (10 atoms, 1,568 k-points) and 3.8 min (50 atoms, 56 k-points, cell with vacuum) on 4 vCPUs.", "r²SCAN single point, 4 runs: from 16 s (10 atoms, 1,360 k-points) to 58 s (70 atoms, 42 k-points, cell with vacuum) on 16 vCPUs, summing to 2.4 min.", "Together these used 2.6 vCPU-hours and 5 s of an H100.", "These runs were for 3 cuts of its faces together."]}}